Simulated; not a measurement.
{"formula": "MnBrCl", "space_group": "C2/m", "property": "electric field gradients and quadrupole couplings", "method": {"name": "r²SCAN+U+rVV10 (U = 1.7 eV on Mn)", "program": "dft", "known_error": "In our tests on 74 crystals, none a known magnet or with a U, 83 quadrupole couplings lay typically 10% from the measured ones, but small ones can be far off, and in four salts with nearly degenerate d orbitals Fe's Mössbauer splittings were mostly 1.6 to 3 times too large."}, "notes": ["The gradients are for atoms at rest. Vzz is the tensor's principal value of largest size. A coupling is the size of eQVzz/h, for the isotope's tabulated quadrupole moment Q (Stone, IAEA, INDC(NDS)-0833, 2021).", "The gradients are those of the magnetic state, whose order, uneven filling of the orbitals or slight distortion can give a site a gradient or an asymmetry that the structure's symmetry forbids. Where it makes a site's atoms differ, the largest is given. An NQR line leaves out the hyperfine field of that order, which would split it.", "The remaining notes are on the crystal's structure and ground state.", "In our tests on five chlorides and bromides, the gap in r²SCAN with a U was up to 1.5 eV too narrow.", "r²SCAN+U+rVV10 can choose the wrong magnetic order, or give one to a crystal that really has none."], "structure": {"cell": {"a": 13.605, "b": 3.78, "c": 6.514, "beta": 116.74}, "sites": [["Mn", "4i", 0.2497, 0, 0.2465], ["Br", "4i", 0.378, 0, 0.7022], ["Cl", "4i", 0.1383, 0, 0.8093]], "relaxed_in": "r²SCAN+U+rVV10 (U = 1.7 eV on Mn)", "starting_structure": "a calculated one from the Alexandria database"}, "values": {"sites": {"Mn": {"Vzz_1e21_V_per_m2": 0.56, "asymmetry": 0.07, "isotope": "55Mn", "quadrupole_coupling_size_MHz": 4.49, "highest_NQR_line_MHz": 1.35}, "Br": {"Vzz_1e21_V_per_m2": -1.9, "asymmetry": 0.6, "isotope": "79Br", "quadrupole_coupling_size_MHz": 14.2, "highest_NQR_line_MHz": 7.5}, "Cl": {"Vzz_1e21_V_per_m2": -2.74, "asymmetry": 0.27, "Vzz_axis": "at 58° to its shortest bond (to Mn)", "isotope": "35Cl", "quadrupole_coupling_size_MHz": 5.42, "highest_NQR_line_MHz": 2.74}}}, "ground_state": {"method": "r²SCAN+U+rVV10", "program": "dft", "energy_above_hull_meV_per_atom": 2, "magnetic_order": "antiferromagnetic"}, "notes_on_the_results": {"notes": ["By Löwdin's projections, Cl's p orbital along the axis of Vzz holds 1.90 electrons, and the two across it 1.87 each on average. These counts move charge from anions to cations, so they compare only between sites with like neighbours, and to about 0.03 electron. In our tests an imbalance of under 0.2 electron followed the gradient poorly."]}, "run_times": {"this_property": ["r²SCAN+U+rVV10 single point with electric field gradients (12 atoms, 180 k-points, spin-polarised): 31 s on 16 vCPUs (Intel Xeon).", "r²SCAN+U+rVV10 single point (12 atoms, 180 k-points, spin-polarised): 27 s on 16 vCPUs (Intel Xeon).", "Together these used 15 vCPU-minutes."]}}